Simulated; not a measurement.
{"formula": "Ac2NI3", "space_group": "C2/m", "property": "electric field gradients and quadrupole couplings", "method": {"name": "r²SCAN+rVV10", "program": "dft", "known_error": "In our tests on 74 crystals, 83 quadrupole couplings of various elements lay typically 10% from the measured ones, and within 25% four times in five, though small ones can be far off."}, "notes": ["The gradients are for atoms at rest. Vzz is the tensor's principal value of largest size. A coupling is the size of eQVzz/h, for the isotope's tabulated quadrupole moment Q (Stone, IAEA, INDC(NDS)-0833, 2021). A site's number counts its element's sites in the structure's order.", "Spin–orbit coupling is left out, which can move the gradients at and beside I. In our tests it moved some heavy elements' by next to nothing, and Bi's in Bi₂Se₃ by over half.", "We haven't compared a gradient at Ac1 and Ac2 with measurement, so the known error doesn't cover it.", "The remaining notes are on the crystal's structure and ground state.", "The gap of a halide in r²SCAN+rVV10 is typically 25 to 35% too narrow, by our tests."], "caution": "The crystal's structure or ground state is in some doubt; see the notes after the results.", "values": {"sites": {"Ac1": {"Vzz_1e21_V_per_m2": 36.2, "asymmetry": 0.63}, "Ac2": {"Vzz_1e21_V_per_m2": -21.4, "asymmetry": 0.72}, "N": {"Vzz_1e21_V_per_m2": 2.18, "asymmetry": 0.16, "isotope": "14N", "quadrupole_coupling_size_MHz": 1.08, "highest_NQR_line_MHz": 0.851}, "I1": {"Vzz_1e21_V_per_m2": 6.64, "asymmetry": 0.64, "Vzz_axis": "at 50° to its shortest bond (to Ac)", "isotope": "127I", "quadrupole_coupling_size_MHz": 111, "highest_NQR_line_MHz": 31.0}, "I2": {"Vzz_1e21_V_per_m2": 14.4, "asymmetry": 0.2, "Vzz_axis": "at 47° to its shortest bond (to Ac)", "isotope": "127I", "quadrupole_coupling_size_MHz": 239, "highest_NQR_line_MHz": 71.1}, "I3": {"Vzz_1e21_V_per_m2": 13.9, "asymmetry": 0.32, "Vzz_axis": "at 44° to its shortest bond (to Ac)", "isotope": "127I", "quadrupole_coupling_size_MHz": 232, "highest_NQR_line_MHz": 68.2}}}, "structure": {"cell": {"a": 18.804, "b": 4.33, "c": 12.296, "beta": 119.75}, "sites": [["Ac", "4i", 0.081, 0, 0.4533], ["Ac", "4i", 0.3689, 0, 0.2198], ["N", "4i", 0.0698, 0, 0.6471], ["I", "4i", 0.1593, 0, 0.016], ["I", "4i", 0.2665, 0, 0.3782], ["I", "4i", 0.4499, 0, 0.7746]], "relaxed_in": "r²SCAN+rVV10", "starting_structure": "a calculated one from the Open Quantum Materials Database"}, "ground_state": {"method": "r²SCAN+rVV10", "program": "dft", "energy_above_hull_meV_per_atom": 62, "magnetic_order": "none"}, "notes_on_the_results": {"notes": ["By Löwdin's projections, I1's p orbital along the axis of Vzz holds 1.71 electrons, and the two across it 1.78 each on average; I2's p orbital along the axis of Vzz holds 1.67 electrons, and the two across it 1.74 each on average; I3's p orbital along the axis of Vzz holds 1.68 electrons, and the two across it 1.74 each on average. These counts move charge from anions to cations, so they compare only between sites with like neighbours, and to about 0.03 electron. In our tests an imbalance of under 0.2 electron followed the gradient poorly.", "The remaining notes are on the crystal's structure and ground state.", "The crystal's strongest bonds, judged by their lengths, formed layers before its relaxation, and now form a three-dimensional network.", "The crystal lies 62 meV per atom above another structure of this formula, one built by analogy with a form of Gd₂NBr₃, in space group P-1."]}, "run_times": {"this_property": ["r²SCAN+rVV10 single point with electric field gradients (12 atoms, 108 k-points): 36 s on 16 vCPUs (Intel Xeon).", "r²SCAN+rVV10 single point (12 atoms, 108 k-points): 36 s on 16 vCPUs (Intel Xeon).", "Together these used 19 vCPU-minutes."]}}